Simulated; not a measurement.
{"formula": "Sr2InNbO6", "space_group": "P2_1/c", "property": "relaxed structure and ground state", "method": {"name": "r²SCAN+D4", "program": "dft", "in_general": "The crystal is relaxed with density functional theory in a plane-wave PAW code, using r²SCAN+D4, with spin. That is r²SCAN, a meta-GGA functional, with the D4 correction for dispersion forces. DFT starts from a learned potential's guess (PET-MAD or PET-OMat) where that lies near the starting structure, and from the starting structure too where the guess goes far. A few collinear magnetic orders are tried wherever a moment survives, and the relaxation keeps the starting symmetry unless such an order lowers it. All this is at 0 K, for perfectly ordered crystals, without zero-point energy, spin–orbit coupling or a Hubbard U. D4 adds an attraction between pairs of atoms, whose strength goes by their elements, their numbers of neighbours and their estimated charges, and a term for triples. For many elements the pairs' strength can change abruptly with the number of neighbours, which put steps of up to 40 meV per atom in the energies of their measured crystals as we scaled the cells. Such steps turned up with Be, Na, Mg, K, Ca, Cr, Mn, Fe, Co, Ni, Rb, Sr, Tc, Ru, Pd, In, Sn, Cs, Ba, Eu, Re, Os, Tl and Pb, though seldom with some of them. Smaller ones, of up to about 7 meV per atom, also turned up with some of the other elements, most often Mo and W."}, "notes": ["The dispersion term of r²SCAN+D4 can change abruptly with an atom's number of neighbours. As we scaled measured crystals' cells, this put steps of up to 14 meV per atom in the energies of some with Sr, and of up to 8 meV per atom in the energies of some with In. We didn't check this crystal or its elements' references for such a step. One could make its cell and energy wrong."], "values": {"volume_Å3_per_atom": 13.35, "density_g_per_cm3": 5.96, "formation_energy_eV_per_atom": -2.945, "band_gap_eV": 4.25, "least_direct_gap_eV": 4.4, "magnetic_order": "none"}, "structure": {"cell": {"a": 5.724, "b": 5.757, "c": 9.926, "beta": 125.3}, "sites": [["Sr", "4e", 0.2435, 0.0302, 0.7496], ["In", "2a", 0, 0, 0], ["Nb", "2d", 0.5, 0, 0.5], ["O", "4e", 0.1905, 0.2062, 0.4641], ["O", "4e", 0.2573, 0.7257, 0.4618], ["O", "4e", 0.3308, 0.0163, 0.2604]], "relaxed_in": "r²SCAN+D4", "starting_structure": "a measured one from the Crystallography Open Database", "before_relaxation": {"space_group": "P2_1/c", "cell": {"a": 5.735, "b": 5.742, "c": 9.933, "beta": 125.26}, "sites": [["Sr", "4e", 0.2468, 0.0214, 0.7514], ["In", "2a", 0, 0, 0], ["Nb", "2d", 0.5, 0, 0.5], ["O", "4e", 0.1906, 0.2121, 0.4663], ["O", "4e", 0.2542, 0.7243, 0.4663], ["O", "4e", 0.328, 0.0134, 0.2606]]}}, "measured": ["Measured at an unlisted temperature: a = 5.735 Å, b = 5.742 Å, c = 9.933 Å and β = 125.26° (Journal of Solid State Chemistry 179, 551, 2006; COD 1528928). The relaxed volume is 0.1% smaller. In the measured cell, the relaxed fractional coordinates put every atom within 0.06 Å of its measured place."], "notes_on_the_results": {"notes": ["Relaxed Sr₂InNbO₆: space group P2_1/c, 20 atoms in the primitive cell, 13.35 Å³ per atom, 5.96 g/cm³", "Neighbours: Sr has 10 O at 2.51 to 3.24 Å [2 more O at 3.38 to 3.39 Å]. In has 6 O (4 at 2.15 and 2 at 2.16 Å) [InO₆ octahedron]. Nb has 6 O at 1.99 Å [NbO₆ octahedron]. O1 has 1 Nb at 1.99 Å, 1 In at 2.15 Å (Nb–O–In 158°) and 3 Sr (1 at 2.54, 1 at 2.77 and 1 at 2.86 Å). O2 has 1 Nb at 1.99 Å, 1 In at 2.16 Å (Nb–O–In 157°) and 3 Sr (1 at 2.53, 1 at 2.76 and 1 at 2.86 Å). O3 has 1 Nb at 1.99 Å, 1 In at 2.15 Å (Nb–O–In 157°) and 4 Sr (2 at 2.51 to 2.65 and 2 at 3.18 to 3.24 Å). The shortest Sr–In distance is 3.38 Å and Sr–Nb 3.38 Å.", "Formation energy: −2.945 eV per atom, from fcc Sr (space group Fm-3m, ferromagnetic in r²SCAN+D4, unlike the real metal; the moments lower it by about 8 meV per atom), fcc In (space group Fm-3m, not its usual form), bcc Nb (space group Im-3m) and O₂ molecules.", "Magnetism: no moments survive from a start with parallel spins.", "Band gap (r²SCAN+D4): 4.25 eV, indirect, from a point near k = (0.29, 0.27, −0.33) to Γ. The least direct gap is 4.40 eV, at Γ. Here k is in the reciprocal axes of the conventional cell."]}, "run_times": {"this_calculation": ["r²SCAN+D4 single point (20 atoms, 36 k-points, spin-polarised): 14 s on 4 vCPUs (AMD EPYC).", "r²SCAN+D4 single point (20 atoms, 150 k-points): 7 s on 16 vCPUs (AMD EPYC).", "r²SCAN+D4 relaxation (20 atoms, 36 k-points, 5 steps): 5 s on 16 vCPUs (AMD EPYC).", "r²SCAN+D4 single point with band energies, 2 runs (20 atoms, 36 k-points): 12 s (bands at 50 k-points) and 18 s (bands at 97 k-points) on 16 vCPUs (Intel Xeon).", "r²SCAN+D4 single point with band energies (20 atoms, 36 k-points, bands at 15 k-points): 10 s on 4 vCPUs (AMD EPYC).", "Together these used 13 vCPU-minutes."]}}